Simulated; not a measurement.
{"formula": "BaCaCuAl", "space_group": "R3m", "property": "orbital make-up of the electronic states", "method": {"name": "r²SCAN+rVV10, with Löwdin's projections of the states", "program": "our DFT code", "known_error": "In our tests on 61 crystals, our DFT code and VASP agreed within 0.05 eV on a centre and 1 point on a share nine times in ten, but another choice of orbitals often changes a share by 10 to 60% of itself, and typically moves a centre by 0.1 eV, or by 0.3 for an early metal's d and 0.7 for a metal's p."}, "notes": ["Our DFT code projects the states on free atoms' orbitals, made orthogonal by Löwdin's method, and our own script averages over energy, so counts and shares are approximate."], "caution": "The crystal's structure or ground state is in some doubt; see the notes after the results.", "values": {"filled_shells": null, "shares_at_the_fermi_level_percent": null}, "structure": {"cell": {"a": 4.349, "c": 23.968}, "sites": [["Ba", "3a", 0, 0, 0], ["Ca", "3a", 0, 0, 0.1774], ["Cu", "3a", 0, 0, 0.4342], ["Al", "3a", 0, 0, 0.7651]], "relaxed_in": "r²SCAN+rVV10", "starting_structure": "a calculated one from the Alexandria database"}, "ground_state": {"method": "r²SCAN+rVV10", "program": "our DFT code", "energy_above_hull_meV_per_atom": 96, "magnetic_order": "ferromagnetic", "kind_of_order_is_decided_in_this_method": false}, "notes_on_the_results": {"notes": ["A run for this analysis departs from the ground state's: a moment differs by 0.60 μB. So one of the two isn't converged, or they are in different states. For that reason its figures, which follow, don't count as the crystal's values. Filled states per atom, of the shells that this analysis covers, with their centre, and in brackets their mean energies around the 10% and the 90% mark: Ba 5p, 6.0 electrons at −14.17 eV (−14.41 to −14.03); Cu 3d, 9.8 electrons at −3.11 eV (−3.50 to −2.76); Al 3p, 3.1 electrons at −1.66 eV (−4.14 to −0.20). Energies are from the Fermi level, and states are counted down to −12 eV, or −17 for Ba 5p and Al 3p. A shell may have gaps between its marks, and a little weight in a distant band can pull either one far out.", "A run for this analysis departs from the ground state's: a moment differs by 0.60 μB. So one of the two isn't converged, or they are in different states. For that reason its figures, which follow, don't count as the crystal's values. States at the Fermi level, per eV and per atom of each element: Ba 5d 1.260, Ca 3d 0.480, Cu 3d 0.108 and Al 3p 1.003. So the states there are 36% Ba 5d, 14% Ca 3d, 3% Cu 3d, 29% Al 3p and 19% in other orbitals. The d shells of Ba and Ca are wide enough to take in part of their neighbours' states, so their shares can be too high. All the states, of both spins, per eV and atom: 0.876 at the Fermi level. Below it they average 0.866 over 0.3 eV and 0.642 over 1.5 eV, and above it 1.073 and 0.927. Within 1.5 eV of the Fermi level, and averaged over about 0.1 eV, that density is highest (1.39) at +0.70 eV. It is lowest (0.31) at the lower end of that range.", "The remaining notes are on the crystal's structure and ground state.", "The magnetic order is undecided, since no order with opposed spins was tried. DFT often gives a metal weak moments that the real one lacks, so this one's may not be real."]}, "run_times": {"this_property": ["Our DFT code, r²SCAN+rVV10 single point with density of states, 8 runs (4 atoms, 18×18×18 k-mesh for the density of states, spin-polarised): from 98 s (10×10×10 k-mesh) to 4.6 min (14×14×14 k-mesh) on 16 vCPUs, summing to 24 min.", "Of these, the runs added for the analysis of the shells (methods run: r²SCAN+rVV10) used 2.5 vCPU-hours.", "Of these, the runs added for the analysis of the Fermi level (methods run: r²SCAN+rVV10) used 3.8 vCPU-hours.", "A calculation may also rest on runs that weren't added for it."]}}